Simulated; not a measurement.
{"formula": "Ca3BiBr3", "space_group": "Pm-3m", "property": "band gap", "method": {"name": "HSE06, without phonons or spin–orbit coupling, but for the values that name the coupling", "program": "dft", "known_error": "In our tests on 56 compounds of Tl, Pb or Bi, HSE06 without spin–orbit coupling missed the measured gap by 0.5 eV on average, and was usually too wide."}, "notes": ["The change that spin–orbit coupling makes to the gap is from HSE06 made self-consistent with it.", "In our tests on 16 gaps under 4 eV, HSE06 with the coupling was 0.2 eV narrower than measured on average, and it can be 1 eV narrower in an ionic crystal."], "structure": {"cell": {"a": 6.11}, "sites": [["Ca", "3c", 0, 0.5, 0.5], ["Bi", "1b", 0.5, 0.5, 0.5], ["Br", "3d", 0.5, 0, 0]], "relaxed_in": "r²SCAN+rVV10", "starting_structure": "a calculated one, made by putting other elements into a structure from the Materials Project or the Crystallography Open Database and relaxing it with the learned potential PET-OMat"}, "values": {"band_gap_eV": 2.4, "gap_type": "direct", "valence_top_at": "Γ", "conduction_bottom_at": "Γ", "least_direct_gap_eV": 2.4, "band_gap_with_spin_orbit_eV": 1.88, "least_direct_gap_with_spin_orbit_eV": 1.88}, "ground_state": {"method": "r²SCAN+rVV10", "program": "dft", "energy_above_hull_meV_per_atom": 19, "band_gap_eV": 1.91, "band_gap_with_spin_orbit_eV": 1.41, "magnetic_order": "none"}, "run_times": {"this_property": ["HSE06 single point with band energies (7 atoms, 54 k-points, bands at 1 k-point): 21 s on 16 vCPUs (Intel Xeon).", "HSE06 single point (7 atoms, 3×3×3 k-mesh): 5 s on 16 vCPUs (Intel Xeon).", "HSE06+SOC single point (7 atoms, 3×3×3 k-mesh): 26 s on 16 vCPUs (Intel Xeon).", "Together these used 14 vCPU-minutes."]}}